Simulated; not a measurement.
{"formula": "Li4MgPt2In", "space_group": "P-4m2", "property": "plasma frequency and Fermi velocity", "method": {"name": "r²SCAN", "program": "The DFT code and BoltzTraP2 26.3.1", "known_error": "In our tests on 28 metals, its plasma frequencies missed the measured ones by 13% in the median and were mostly too high, most of all in the magnets Fe and FeSn, at 1.7 and 2.6 times the measured."}, "notes": ["BoltzTraP2 interpolated the bands from 396 irreducible k-points. The sums over the Fermi surface are at 300 K, without spin–orbit coupling. The plasma frequency is Drude's, unscreened. All electrons are taken to have one mean free path λ, which isn't calculated. Correlations that make electrons heavier are left out."], "values": {"plasma_frequency_eV": 5.59, "rms_fermi_velocity_1e5_m_per_s": 7.73, "resistivity_times_mean_free_path_1e-16_ohm_m2": 12.9, "lowest_plasma_frequency_eV": 4.92, "highest_plasma_frequency_eV": 5.9, "resistivity_times_mean_free_path_along_best_axis_1e-16_ohm_m2": 11.6, "resistivity_times_mean_free_path_along_worst_axis_1e-16_ohm_m2": 16.7}, "structure": {"cell": {"a": 4.47, "c": 6.212}, "sites": [["Li", "1a", 0, 0, 0], ["Li", "1c", 0.5, 0.5, 0.5], ["Li", "2g", 0, 0.5, 0.2424], ["Mg", "1b", 0.5, 0.5, 0], ["Pt", "2g", 0, 0.5, 0.7526], ["In", "1d", 0, 0, 0.5]], "relaxed_in": "r²SCAN", "starting_structure": "a calculated one from the Open Quantum Materials Database"}, "ground_state": {"method": "r²SCAN", "program": "dft", "energy_above_hull_meV_per_atom": 6, "magnetic_order": "none"}, "notes_on_the_results": {"notes": ["The plasma frequency is 5.90 eV in the ab plane and 4.92 along c, with a root mean square of 5.59. On their own k-mesh, these sums have 0.31 states per eV and atom at the Fermi level.", "The resistivity times λ is 11.6 × 10⁻¹⁶ Ω m² in the ab plane and 16.7 along c, with a harmonic mean of 12.9."]}, "run_times": {"this_property": ["r²SCAN single point with band energies, 2 runs (8 atoms, 392 k-points): 21 s (bands at 72 k-points) and 22 s (bands at 168 k-points) on 4 vCPUs (Intel Xeon).", "r²SCAN single point with band energies, 3 runs (8 atoms, 392 k-points): from 11 s (bands at 396 k-points) to 15 s (bands at 320 k-points) on 16 vCPUs (Intel Xeon), summing to 40 s.", "BoltzTraP2, band interpolation and Boltzmann transport, 3 runs (8 atoms, 6 bands): from 12 s (168 irreducible k-points) to 13 s (396 irreducible k-points) on 4 vCPUs (Intel Xeon), summing to 38 s.", "Together these used 16 vCPU-minutes."]}}